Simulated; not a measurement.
{"material": "P-3m1 Ag₂F(01-11) on P6₃/mmc Ti₃SiC₂(0001)", "family": "joints between two conductors", "design": {"substrate": "Ti3SiC2", "film": "Ag2F", "fit": 1}, "method": "One abrupt interface between two stoichiometric slabs in vacuum, at 0 K, with the film strained to the substrate. Indices are on the axes of each space group's standard setting. Each crystal was relaxed beforehand in r²SCAN+rVV10 in VASP. The learned potential PET-MAD ranked its faces and endings, and with D3 chose the arrangement, and but for magnetic metals and some other magnets set the film's thinning and inner displacements and each slab's far face, which DFT holds as they are. r²SCAN+rVV10 in our DFT code (PAW, 480 eV, dipole correction) relaxed up to 6 Å on each side of the interface, and the same atoms of each slab alone, for up to three pairs of endings. The values are those of the pair with the highest work of separation less the cost of its two cuts, which is the potential's less what the bare slabs gain in DFT.", "check_against_measurements": {"summary": "The works were compared with published values for 30 pairs. The 6 pairs of solid elements, whose values rest on estimated surface energies, were 0.27 J/m² off (root mean square), but the 24 of a metal on a carbide, nitride or boride, mostly measured as liquid drops and then raised by 28% (the median by which the solid metals' calculated surface energies exceed their liquids' measured surface tensions), were 1.3 J/m² too high on average, and their differences hardly beat predicting none (1.15 against 1.26 J/m²). The work functions of 41 faces, nearly all of elements, were 0.31 eV off, and 0.11 eV too low on average. Works between other compounds, and the distance, are unchecked. About a fifth of the library was added after this comparison: most of its magnets, ordered alloys and semimetals, every crystal of over 24 atoms, and those with Pr, Nd or a noble gas.", "properties": {"work of separation": {"bar": "missed, with an error in a change of 1.18 J/m², against a bar of 0.45 and 1.44 for predicting no change", "least_change_taken_as_resolved": "1.45 J/m²"}, "contact potential": {"bar": "missed, with an error in a change of 0.41 eV, against a bar of 0.30 and 0.82 for predicting no change", "least_change_taken_as_resolved": "0.45 eV"}}}, "warnings": ["Nothing tests whether the two crystals would react, or whether this interface could be grown. Other faces, endings or oxygen contents can give very different values."], "caution": "Some of these results are doubtful; see the notes after them.", "substrate": {"formula": "Ti3SiC2", "space_group": "P6_3/mmc", "lattice_lengths_A": [3.066, 3.066, 17.651], "face": "(0001)", "cells_in_the_ending": 1, "outer_planes_before_relaxing": "Ti, C at 1.1 Å, Ti at 2.4 Å", "bare_work_function_eV": 4.82}, "film": {"formula": "Ag2F", "space_group": "P-3m1", "lattice_lengths_A": [2.97, 2.97, 5.714], "face": "(01-11)", "cells_in_the_ending": 1, "outer_planes_before_relaxing": "Ag₂F, Ag₂F at 2.4 Å", "note": "The lattice lengths are the unstrained crystal's, and the bare levels the strained film's.", "bare_work_function_eV": 4.68}, "fit": "3 cells of Ag₂F(01-11) on 7 of Ti₃SiC₂(0001), with [2-1-10] along [11-20], in 57.0 Å² and 129 atoms; the film is strained by +3.2% and −1.1% in the plane and −0.3% along its normal", "values": {"work_of_separation_J_per_m2": 4.03, "shortest_distance_across_A": 2.09, "contact_potential_eV": -0.14}, "standard_errors": {}, "definitions": {"work_of_separation_J_per_m2": "The energy to part the interface into two relaxed slabs, with the film still strained.", "shortest_distance_across_A": "The shortest distance between an atom of the substrate and one of the film.", "contact_potential_eV": "The film's work function less the substrate's, on the bare faces that join."}, "search": ["the learned potential PET-MAD, with D3's dispersion, relaxed 32 placings of 2 pairs of endings, and has a work of separation of 4.38 J/m² for this one", "Ti₃SiC₂ ends, before relaxing and in one cell of its face, in Ti, C at 1.1 Å, Ti at 2.4 Å", "Ag₂F ends, before relaxing and in one cell of its face, in Ag₂F, Ag₂F at 2.4 Å"], "other_endings": [], "bonding": "shortest distance across 2.09 Å (F–Ti, the film's atom first); contacts within 1.17 times their covalent radii and 0.7 Å of both atoms' shortest: F–Ti 15.8 per nm² at 2.09–2.18 Å, Ag–Ti 7.0 per nm² at 2.78–2.82 Å", "structure": {"cell_A": [[3.066, 0.0, 0.0], [-1.533, 18.588, 0.0], [0.0, 0.0, 43.2]], "symbols": "Si Ti C Ti C Ti Si Ti C Ti C Ti Si Ti C Ti C Ti Si Ti C Ti C Ti Si Ti C Ti C Ti Si Ti C Ti C Ti Si Ti C Ti C Ti Si Ti C Ti C Ti Si Ti C Ti C Ti Si Ti C Ti C Ti Si Ti C Ti C Ti Si Ti C Ti C Ti Si Ti C Ti C Ti Si Ti C Ti C Ti Ag F Ag Ag F Ag Ag F Ag Ag F Ag Ag F Ag Ag F Ag Ag F Ag Ag F Ag Ag F Ag Ag F Ag Ag F Ag Ag F Ag Ag F Ag Ag F Ag Ag F Ag", "substrate_atoms": 84, "positions_from_the_learned_potential_A": [[0.0, 0.01, 7.6], [0.0, 1.77, 9.74], [1.53, 0.88, 10.85], [0.0, 0.0, 12.13], [0.0, 1.77, 13.42], [1.53, 0.89, 14.53], [0.0, 0.0, 16.55], [1.53, 0.89, 18.57], [0.0, 1.77, 19.67], [0.0, 0.0, 20.95], [1.53, 0.9, 22.24], [0.0, 1.75, 23.35], [1.54, 2.66, 7.6], [1.53, 4.43, 9.74], [0.0, 3.54, 10.85], [1.53, 2.66, 12.13], [1.53, 4.43, 13.42], [0.0, 3.54, 14.53], [1.53, 2.66, 16.55], [0.0, 3.54, 18.57], [1.53, 4.42, 19.67], [1.53, 2.67, 20.98], [0.0, 3.55, 22.27], [1.53, 4.43, 23.37], [0.0, 5.32, 7.6], [0.0, 7.08, 9.74], [1.53, 6.2, 10.85], [0.0, 5.31, 12.13], [0.0, 7.08, 13.42], [1.53, 6.2, 14.53], [0.0, 5.31, 16.55], [1.53, 6.2, 18.57], [0.0, 7.07, 19.67], [0.0, 5.3, 20.96], [1.53, 6.18, 22.25], [-0.0, 7.04, 23.32], [1.54, 7.97, 7.6], [1.53, 9.74, 9.74], [0.0, 8.85, 10.85], [1.53, 7.97, 12.13], [1.53, 9.74, 13.42], [0.0, 8.85, 14.53], [1.53, 7.97, 16.55], [0.0, 8.85, 18.57], [1.53, 9.73, 19.66], [1.53, 7.96, 20.95], [0.0, 8.83, 22.24], [1.53, 9.71, 23.31], [0.0, 10.63, 7.6], [0.0, 12.39, 9.74], [1.53, 11.51, 10.85], [0.0, 10.62, 12.13], [0.0, 12.39, 13.42], [1.53, 11.51, 14.53], [0.0, 10.62, 16.55], [1.53, 11.51, 18.57], [0.0, 12.39, 19.66], [-0.0, 10.61, 20.95], [1.53, 11.48, 22.21], [0.0, 12.39, 23.25], [1.54, 13.28, 7.6], [1.53, 15.05, 9.74], [0.0, 14.16, 10.85], [1.53, 13.28, 12.13], [1.53, 15.05, 13.42], [0.0, 14.16, 14.53], [1.53, 13.28, 16.55], [0.0, 14.16, 18.57], [1.53, 15.05, 19.67], [1.53, 13.28, 20.93], [0.0, 14.17, 22.23], [1.53, 15.05, 23.33], [0.0, 15.94, 7.6], [0.0, 17.7, 9.74], [1.53, 16.82, 10.85], [0.0, 15.93, 12.13], [0.0, 17.7, 13.42], [1.53, 16.82, 14.53], [0.0, 15.93, 16.55], [1.53, 16.82, 18.57], [0.0, 17.7, 19.67], [0.0, 15.95, 20.97], [1.53, 16.83, 22.25], [0.0, 17.76, 23.32], [0.02, 12.58, 35.44], [1.57, 14.49, 35.6], [0.02, 16.38, 35.36], [1.56, 13.5, 33.15], [0.03, 15.37, 33.07], [1.56, 17.32, 33.04], [0.03, 14.51, 30.8], [1.56, 16.41, 30.77], [0.03, 18.31, 30.72], [1.58, 15.65, 28.6], [0.03, 17.4, 27.59], [0.02, 13.03, 28.58], [0.01, 16.15, 25.61], [0.0, 0.06, 24.57], [1.55, 14.08, 26.56], [1.56, 6.39, 35.44], [0.04, 8.29, 35.6], [1.56, 10.19, 35.36], [0.03, 7.3, 33.15], [1.57, 9.17, 33.07], [0.03, 11.12, 33.04], [1.56, 8.31, 30.8], [0.03, 10.21, 30.77], [1.56, 12.11, 30.72], [1.6, 9.85, 28.29], [1.52, 11.76, 26.96], [0.05, 7.59, 28.45], [-0.0, 10.53, 25.55], [1.53, 13.21, 24.45], [1.53, 8.15, 25.64], [0.02, 0.19, 35.44], [1.57, 2.1, 35.6], [0.02, 3.99, 35.36], [1.56, 1.1, 33.15], [0.03, 2.97, 33.07], [1.56, 4.93, 33.04], [0.03, 2.12, 30.8], [1.56, 4.02, 30.77], [0.03, 5.92, 30.72], [1.56, 2.76, 28.48], [1.56, 6.29, 26.98], [0.02, 0.48, 28.35], [0.02, 4.53, 27.09], [-0.0, 5.39, 24.57], [1.54, 2.61, 25.67]], "relaxed_positions_A": [[0.0, 0.01, 7.6], [0.0, 1.77, 9.74], [1.53, 0.88, 10.85], [0.0, 0.0, 12.13], [0.0, 1.77, 13.42], [1.53, 0.89, 14.53], [0.0, 0.0, 16.55], [1.53, 0.89, 18.57], [-0.0, 1.77, 19.68], [0.0, 0.0, 20.94], [1.53, 0.9, 22.24], [0.0, 1.76, 23.34], [1.54, 2.66, 7.6], [1.53, 4.43, 9.74], [0.0, 3.54, 10.85], [1.53, 2.66, 12.13], [1.53, 4.43, 13.42], [0.0, 3.54, 14.53], [1.53, 2.66, 16.55], [0.0, 3.54, 18.57], [1.53, 4.42, 19.68], [1.53, 2.67, 20.96], [0.0, 3.55, 22.27], [1.53, 4.43, 23.35], [0.0, 5.32, 7.6], [0.0, 7.08, 9.74], [1.53, 6.2, 10.85], [0.0, 5.31, 12.13], [0.0, 7.08, 13.42], [1.53, 6.2, 14.53], [0.0, 5.31, 16.55], [1.53, 6.2, 18.57], [-0.0, 7.07, 19.68], [0.0, 5.3, 20.95], [1.53, 6.19, 22.25], [-0.0, 7.07, 23.33], [1.54, 7.97, 7.6], [1.53, 9.74, 9.74], [0.0, 8.85, 10.85], [1.53, 7.97, 12.13], [1.53, 9.74, 13.42], [0.0, 8.85, 14.53], [1.53, 7.97, 16.55], [0.0, 8.85, 18.57], [1.53, 9.73, 19.67], [1.53, 7.96, 20.94], [-0.0, 8.84, 22.24], [1.53, 9.7, 23.31], [0.0, 10.63, 7.6], [0.0, 12.39, 9.74], [1.53, 11.51, 10.85], [0.0, 10.62, 12.13], [0.0, 12.39, 13.42], [1.53, 11.51, 14.53], [0.0, 10.62, 16.55], [1.53, 11.51, 18.57], [-0.0, 12.39, 19.67], [-0.0, 10.61, 20.94], [1.53, 11.48, 22.22], [-0.0, 12.38, 23.26], [1.54, 13.28, 7.6], [1.53, 15.05, 9.74], [0.0, 14.16, 10.85], [1.53, 13.28, 12.13], [1.53, 15.05, 13.42], [0.0, 14.16, 14.53], [1.53, 13.28, 16.55], [0.0, 14.16, 18.57], [1.53, 15.05, 19.68], [1.53, 13.28, 20.92], [0.0, 14.16, 22.24], [1.53, 15.05, 23.33], [0.0, 15.94, 7.6], [0.0, 17.7, 9.74], [1.53, 16.82, 10.85], [0.0, 15.93, 12.13], [0.0, 17.7, 13.42], [1.53, 16.82, 14.53], [0.0, 15.93, 16.55], [1.53, 16.82, 18.57], [-0.0, 17.7, 19.67], [0.0, 15.94, 20.95], [1.53, 16.83, 22.25], [-0.0, 17.74, 23.31], [0.02, 12.54, 35.43], [1.56, 14.45, 35.59], [0.02, 16.34, 35.34], [1.55, 13.45, 33.13], [0.03, 15.33, 33.05], [1.55, 17.28, 33.03], [0.02, 14.47, 30.79], [1.56, 16.37, 30.75], [0.03, 18.27, 30.71], [1.56, 15.7, 28.57], [0.02, 17.51, 27.42], [0.02, 12.99, 28.58], [0.01, 16.13, 25.58], [0.0, 0.04, 24.55], [1.55, 14.1, 26.58], [1.55, 6.35, 35.43], [0.03, 8.25, 35.59], [1.55, 10.15, 35.34], [0.02, 7.26, 33.13], [1.56, 9.13, 33.05], [0.02, 11.08, 33.03], [1.55, 8.27, 30.79], [0.02, 10.17, 30.75], [1.56, 12.07, 30.71], [1.56, 9.93, 28.35], [1.52, 11.76, 26.87], [0.03, 7.62, 28.45], [-0.0, 10.5, 25.52], [1.53, 13.19, 24.46], [1.54, 8.12, 25.65], [0.02, 0.15, 35.43], [1.56, 2.06, 35.59], [0.02, 3.95, 35.34], [1.55, 1.06, 33.13], [0.03, 2.93, 33.05], [1.55, 4.88, 33.03], [0.02, 2.08, 30.79], [1.56, 3.98, 30.75], [0.03, 5.88, 30.71], [1.55, 2.7, 28.48], [1.55, 6.28, 27.07], [0.02, 0.42, 28.41], [0.02, 4.5, 27.16], [0.0, 5.37, 24.55], [1.54, 2.65, 25.66]], "largest_force_eV_per_A": 0.048}, "notes_on_the_results": {"known_limit": "The crystals have begun to react or mix, which the values include, where atoms have lost at least half of their shortest bonds to their own crystal and are bonded to the other: 3 F of Ag₂F (from Ag to Ti).", "warnings": ["The joined cell has rearranged, moving an atom of F in Ag₂F by 2.4 Å, and another search could end elsewhere."]}, "run_times": ["structure search with the learned potential PET-MAD and D3 (129 atoms): 222 s on 16 vCPUs (Intel Xeon).", "r²SCAN+rVV10 relaxation of a slab in our DFT code, 3 runs (45 to 129 atoms): 71 to 421 s each on 16 vCPUs (AMD EPYC, Intel Xeon).", "r²SCAN+rVV10 single point of a slab in our DFT code, 3 runs (45 to 129 atoms): 37 to 496 s each on 16 vCPUs (AMD EPYC, Intel Xeon)."]}